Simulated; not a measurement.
{"formula": "K2TeO4", "space_group": "Fddd", "property": "relaxed structure and formation energy", "method": {"name": "r²SCAN", "program": "dft", "known_error": "On oxides and halides in our tests, it missed measured formation enthalpies by 0.07 eV per atom and volumes by 1% on average. Its competing phases and elements may have used any of our builds. Put on one zero, their energies agreed within 0.13 meV per atom in nine of ten, but about one magnetic run in fifty ended in another state."}, "notes": ["A learned potential took the relaxation's first steps, and DFT finished it. No distortion of lower symmetry was looked for, except any that an order of spins or orbitals brings, so the crystal may be unstable against one.", "The values with spin–orbit coupling rest on a further run, with no atom moved. All the others leave it out.", "The hull is built from a list of measured and predicted phases of these elements, in the same method. Most of those were relaxed by a learned potential and then loosely by DFT, which in a few left the potential's cell as it was.", "The formation energy is relative to bcc K, trigonal Te and O₂ molecules.", "The gap in r²SCAN is typically 20 to 30% too narrow, by our tests."], "structure": {"origin_choice": 2, "cell": {"a": 6.933, "b": 11.313, "c": 14.29}, "sites": [["K", "16f", 0.125, 0.4452, 0.125], ["Te", "8a", 0.125, 0.125, 0.125], ["O", "32h", 0.0259, 0.2775, 0.4454]], "relaxed_in": "r²SCAN", "before_relaxation": {"source": "a calculated one from the Alexandria database", "space_group": "Fddd", "origin_choice": 2, "cell": {"a": 7.044, "b": 11.59, "c": 14.498}, "sites": [["K", "16f", 0.125, 0.4445, 0.125], ["Te", "8a", 0.125, 0.125, 0.125], ["O", "32h", 0.0264, 0.2782, 0.4449]]}}, "values": {"formation_energy_eV_per_atom": -1.524, "energy_above_hull_meV_per_atom": 35, "cohesive_energy_eV_per_atom": 3.71, "band_gap_eV": 3.48, "gap_is_direct": false, "least_direct_gap_eV": 3.55, "density_g_per_cm3": 3.2, "volume_Å3_per_atom": 20.01, "magnetic_order": "none", "formation_energy_with_spin_orbit_eV_per_atom": -1.515, "band_gap_with_spin_orbit_eV": 3.49, "least_direct_gap_with_spin_orbit_eV": 3.55, "dimensions_of_bonding": 3, "is_polar": false, "nearest_neighbours_Å": {"Te–O": 1.82, "K–O": 2.67}, "neighbours": {"K": "6 O (2 at 2.67, 2 at 2.78 and 2 at 2.91 Å)", "Te": "4 O at 1.82 Å [TeO₄ tetrahedron, angles 106 to 113°]", "O": "1 Te at 1.82 Å and 3 K (1 at 2.67, 1 at 2.78 and 1 at 2.91 Å)"}, "shortest_distances_of_other_pairs_Å": {"K–K": 3.81}, "lowest_mixture_of_other_formulas": [{"formula": "K2Te2O7", "space_group": "Imma", "share_of_atoms": 0.524, "formation_energy_eV_per_atom": -1.363, "structure_is_by_analogy": true}, {"formula": "K4TeO5", "space_group": "I4", "share_of_atoms": 0.476, "formation_energy_eV_per_atom": -1.6, "structure_is_from": "OQMD"}], "energy_above_that_mixture_meV_per_atom": -48}, "measured": ["Measured on K2TeO4 (Pnma): volume 18.52 Å³/atom (diffraction)."], "notes_on_the_results": {"notes": ["The crystal lies 35 meV per atom above another structure of this formula, one from our own calculations in space group C2/c. That structure has a formation energy of −1.558 eV per atom and 16.0 Å³ per atom, and is listed with 14 atoms in its primitive cell. On its own mesh of k-points, that structure's gap is 2.9 eV in r²SCAN.", "No moments survive from a start with parallel spins.", "The band gap is indirect, from a point near k = (0, 0.53, 0) to Γ. At their nearest, the two edges' k-points lie 0.30 Å⁻¹ apart. The least direct gap lies at Γ. Here k is in the reciprocal axes of the conventional cell."]}, "run_times": {"relaxation_and_ground_state": ["The learned potential PET-MAD, first guess at the structure, which DFT may not use (14 atoms): 13 s on 4 vCPUs (AMD EPYC).", "r²SCAN single point, 3 runs (14 atoms): from 6 s (3×3×3 k-mesh) to 19 s (189 k-points) on 4 vCPUs (AMD EPYC), summing to 38 s.", "r²SCAN relaxation (14 atoms, 32 k-points, 4 steps): 17 s on 4 vCPUs (Intel Xeon).", "r²SCAN single point with band energies (14 atoms, 32 k-points, bands at 61 k-points): 9 s on 16 vCPUs (AMD EPYC).", "r²SCAN single point with band energies (14 atoms, 32 k-points, bands at 23 k-points): 10 s on 4 vCPUs (AMD EPYC).", "r²SCAN+SOC single point with band energies (14 atoms, 3×3×3 k-mesh, bands at 12 k-points): 9 s on 16 vCPUs (AMD EPYC).", "Together these used 10 vCPU-minutes."]}}